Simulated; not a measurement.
{"formula": "TeO2", "space_group": "P4_12_12", "property": "a dopant's or impurity's charge states, levels and formation energy", "of": {"defect": "Ge on Te's site"}, "series": ["Guests on Te's site in TeO2 (P4_12_12)", "Ge on Te's site in different crystals"], "results": {"r²SCAN": {"method": {"name": "r²SCAN supercell at one k-point, searched from several starting structures in PBEsol, corrected for its size, and set against HSE06's band edges, with the energies of the states that are stable or nearly so from a larger supercell of 96 atoms", "program": "VASP 6.6.1 for the supercells and the alignment of the band edges, and our DFT code for the host's permittivities, gap in HSE06 and competing phases, with our own scripts for the search, the relaxations and the size correction", "known_error": "As it's run here, against 16 measured levels of s and p elements on a site (12 in Si or Ge), this method was 0.09 eV off on average, or 7% of the gap (34% at worst), where guessing mid-gap is 31% off. That passed our mark. It gave no value for 2 more. The tests of the method as it's run here weren't blind: the calculation, and our rules for which values count, were refined after results on those cases had been seen, though nothing was fitted to them. Formation energies were checked only for 8 interstitial 3d metals in Si, and were 0.43 eV (16%) from measured ones on average, and mostly too low.", "formation_energies": "They are VASP's, all lowered by 0.21 eV, which is our DFT code's difference from it on single points at a charge of 0, each with its own elements. That is because VASP's PAW files here are lighter. At a charge of −2 the shifted energy still lies about 0.18 eV below our DFT code's."}, "values": {"host_band_gap_in_HSE06_eV": 4.17, "stable_charges": [0, -2], "further_charges_may_be_stable": true, "transition_levels": [{"charges": "0/-2", "above_valence_band_eV": 2.6, "below_conduction_band_eV": 1.57}], "formation_energy_with_fermi_level_at_valence_band_top_eV": {"0": 1.75, "-1": 4.5, "-2": 6.95}, "formation_energy_with_fermi_level_in_mid_gap_eV": 1.75, "growth_for_these_energies": {"favours_the_defect": "most", "chemical_potentials_from_elements_at_0_K_eV": {"Ge": -2.4, "Te": 0.0}, "in_equilibrium_with": ["solid Ge(TeO₃)₂ from the Materials Project"]}, "capture_of_a_carrier": {"charge_before": -2, "captures": "hole", "zero_phonon_line_eV": 2.45, "relaxation_energy_eV": 1.1, "mean_phonon_energy_meV": 53, "huang_rhys_factor": 20.9, "classical_barrier_to_nonradiative_capture_eV": 0.41, "emission_peak_if_radiative_eV": 1.34, "emission_width_at_300_K_eV": 0.65}}, "bader_charges": {"method": "Bader's partition of r²SCAN's density in our DFT code, on VASP's structures and spins, in units of e. They are usually much smaller than formal charges.", "by_the_cell's_charge": {"0": {"guest": 2.45, "atom_that_it_replaces": 2.48, "nearest_neighbours": [{"element": "O", "count": 4, "mean_charge": -1.25, "in_the_perfect_crystal": -1.24}]}, "−2": {"guest": 1.42, "atom_that_it_replaces": 2.48, "nearest_neighbours": [{"element": "O", "count": 4, "mean_charge": -1.26, "in_the_perfect_crystal": -1.24}]}}}, "second_code": {"method": "Our DFT code repeated the stable states in r²SCAN as single points on VASP's structures and spins, with its own PAW files and its own energies of the elements. It then searched each for a lower electronic state, with the spin free and the atoms held. The structures, the band edges, any change in a larger supercell and any hydrogen-like estimate are taken from the first calculation, so those aren't checked.", "levels_above_valence_band": {"(0/−2)": {"VASP_eV": 2.6, "dft_eV": 2.69, "difference_as_percent_of_the_gap": 2.2}}, "formation_energy_from_the_elements_in_mid_gap": {"dft_eV": -0.66, "difference_as_percent": -47.2}, "search_by_charge": {"0": "It found no state more than 0.05 eV lower.", "−2": "It found no state more than 0.05 eV lower."}}, "g0w0": {"method": "Our DFT code ran G₀W₀ from r²SCAN, without spin–orbit coupling, on the host's own cell, with a k-mesh of 3×3×2, and on the defect's closed shells, with the supercell's 48 sites and one k-point. A closed shell's quasiparticle gives the level with the atoms held, and our own code corrects that for the cell's size, taking its charge as a point. VASP's energy of the relaxation that follows is added where an electron leaves, and subtracted where one arrives. A level that takes several electrons at once is the mean of its steps. These levels weren't converged in the cell's size or checked against measurements, and a d or f level can depend strongly on the functional from which G₀W₀ starts.", "host's_gap_eV": 4.62, "levels": {"(0/−2)": {"r²SCAN's_level_as_percent_of_HSE06's_gap": 62, "G₀W₀'s_level_above_its_valence_band_eV": 2.79, "as_percent_of_its_gap": 60, "steps": [{"from_charge": 0, "to_charge": -1, "G₀W₀'s_level_with_the_atoms_held_eV": 4.19, "r²SCAN's_relaxation_energy_eV": 1.28, "change_in_a_larger_supercell_eV": 0.15}, {"from_charge": -2, "to_charge": -1, "r²SCAN's_relaxation_energy_eV": 1.1, "change_in_a_larger_supercell_eV": 0.12}]}}}}, "HSE06": {"method": {"name": "HSE06 supercell at one k-point, with the atoms relaxed from where r²SCAN left them after a search in PBEsol, and corrected for its size, with r²SCAN's changes of energy in a larger supercell of 96 atoms", "program": "Our DFT code, after the semilocal runs in VASP 6.6.1, with our own scripts for the search, the relaxations and the size correction", "known_error": "As it's run here, against 18 measured levels of s and p elements on a site (13 in Si or Ge), this method was 0.08 eV off on average, or 9% of the gap (36% at worst), and mostly too high, where guessing mid-gap is 32% off. That passed our mark. The tests of the method as it's run here weren't blind: the calculation, and our rules for which values count, were refined after results on those cases had been seen, though nothing was fitted to them."}, "values": {"host_band_gap_eV": 4.2, "stable_charges": [0, -2], "further_charges_may_be_stable": true, "transition_levels": [{"charges": "0/-2", "above_valence_band_eV": 2.69, "below_conduction_band_eV": 1.5}]}}, "DD-RSH-CAM": {"method": {"name": "DD-RSH-CAM supercell at one k-point, with the atoms relaxed from where r²SCAN left them after a search in PBEsol, and corrected for its size, with r²SCAN's changes of energy in a larger supercell of 96 atoms", "program": "Our DFT code, after the semilocal runs in VASP 6.6.1, with our own scripts for the search, the relaxations and the size correction", "known_error": "As it's run here, against 16 measured levels of s and p elements on a site (13 in Si or Ge), this method was 0.10 eV off on average, or 10% of the gap (42% at worst), and mostly too high, where guessing mid-gap is 31% off. That passed our mark. It gave no value for 2 more. The tests of the method as it's run here weren't blind: the calculation, and our rules for which values count, were refined after results on those cases had been seen, though nothing was fitted to them."}, "values": {"host_band_gap_eV": 4.97, "stable_charges": [0, -2], "further_charges_may_be_stable": true, "transition_levels": [{"charges": "0/-2", "above_valence_band_eV": 3.25, "below_conduction_band_eV": 1.72}]}}}, "formation_energy_from_the_elements_in_mid_gap": {"about": "The guest comes from its element at 0 K, and any atom that it replaces returns to its own, so no compound limits their chemical potentials. The Fermi level is in the middle of HSE06's gap, and each method has its own lowest charge there. The elements have r²SCAN's structures and magnetic orders in each method, but for weak moments and moves worth under 0.05 eV, and any change that r²SCAN found in a larger supercell is added in each. Unless it's noted otherwise, the r²SCAN and rev-vdW-DF2 values are VASP's, shifted by our DFT code's difference from it on single points in r²SCAN. The HSE06 value comes from the same code and supercells as its levels, with no dispersion forces. The rev-vdW-DF2 value comes from single points in VASP on r²SCAN's structures and spins, at each charge within 0.5 eV of the lowest in r²SCAN. HSE06's and rev-vdW-DF2's formation energies haven't been checked against measurements. The shift of VASP's values is 0.21 eV downwards.", "r²SCAN": {"program": "VASP, shifted towards our DFT code", "charge": 0, "energy_eV": -0.66}, "HSE06": {"program": "our DFT code", "charge": 0, "energy_eV": -0.82, "by_charge_with_fermi_level_at_valence_band_top_eV": {"0": -0.82, "−2": 4.57}}, "rev-vdW-DF2": {"program": "VASP, shifted towards our DFT code", "charge": 0, "energy_eV": -0.47}, "agreement": {"on_the_sign": "they agree", "spread_eV": 0.35, "spread_as_percent_of_the_mean_size": 54}}, "explaining_quantities": {"about": "These are for the first supercell, and the charges that came out stable, except those whose energy is only an estimate. Each functional relaxes from the last one's structure, and stops once it's predicted to gain under 8 meV more (16 in r²SCAN, after its first step), so distances may be a few hundredths of an Å off its own minimum, or still the last one's. One k-point can split bonds that should be equal, by as much as 6% for a soft centre in a narrow gap, and so a splitting of that size doesn't show a real distortion. A guest's move off its site may be false too. Orbitals are Kohn–Sham ones at the supercell's one k-point, which misses the band edges, and count from that functional's own valence-band top with no correction for the cell's charge, so they aren't transition levels. The nearest atoms needn't all be bonded.", "host_band_edges_on_r²SCAN's_structure_with_the_mean_potentials_aligned": {"r²SCAN": {"valence_band_top_eV": 0.0, "conduction_band_bottom_eV": 3.41}, "HSE06": {"valence_band_top_eV": -0.56, "conduction_band_bottom_eV": 3.61}}, "host_static_permittivity_in_r²SCAN_principal_values": [19.5, 19.5, 24.2], "r²SCAN": {"moments_and_shares": "within VASP's atomic spheres", "nearest_atoms_of_the_replaced_atom_Å": {"O": [1.88, 1.88, 2.12, 2.12]}, "by_charge": {"0": {"nearest_atoms_Å": {"O": [1.75, 1.75, 1.84, 1.84]}, "guest_off_its_site_Å": 0.53, "largest_move_of_a_host_atom_Å": 0.51, "the_cell's_moment_μB": 0, "highest_filled_orbital": {"eV": -0.07, "percent_on_the_guest": 0}, "lowest_empty_orbital": {"eV": 2.85, "percent_on_the_guest": 25}}, "-2": {"nearest_atoms_Å": {"O": [1.93, 1.93, 2.23, 2.24]}, "guest_off_its_site_Å": 0.02, "largest_move_of_a_host_atom_Å": 0.18, "the_cell's_moment_μB": 0, "highest_filled_orbital": {"eV": 0.95, "percent_on_the_guest": 39}, "lowest_empty_orbital": {"eV": 3.46, "percent_on_the_guest": 0}}}}, "HSE06": {"moments_and_shares": "Hirshfeld's and Voronoi's, in our DFT code", "nearest_atoms_of_the_replaced_atom_Å": {"O": [1.87, 1.87, 2.11, 2.11]}, "by_charge": {"0": {"nearest_atoms_Å": {"O": [1.72, 1.72, 1.81, 1.81]}, "guest_off_its_site_Å": 0.51, "largest_move_of_a_host_atom_Å": 0.56, "the_cell's_moment_μB": 0, "highest_filled_orbital": {"eV": -0.11, "percent_on_the_guest": 0}, "lowest_empty_orbital": {"eV": 3.84, "percent_on_the_guest": 16}}, "-2": {"nearest_atoms_Å": {"O": [1.91, 1.91, 2.23, 2.24]}, "guest_off_its_site_Å": 0.02, "largest_move_of_a_host_atom_Å": 0.17, "the_cell's_moment_μB": 0, "highest_filled_orbital": {"eV": 1.03, "percent_on_the_guest": 42}, "lowest_empty_orbital": {"eV": 4.3, "percent_on_the_guest": 0}}}}, "DD-RSH-CAM": {"moments_and_shares": "Hirshfeld's and Voronoi's, in our DFT code", "nearest_atoms_of_the_replaced_atom_Å": {"O": [1.85, 1.85, 2.09, 2.09]}, "by_charge": {"0": {"nearest_atoms_Å": {"O": [1.71, 1.71, 1.77, 1.77]}, "guest_off_its_site_Å": 0.52, "largest_move_of_a_host_atom_Å": 0.61, "the_cell's_moment_μB": 0, "highest_filled_orbital": {"eV": -0.14, "percent_on_the_guest": 0}, "lowest_empty_orbital": {"eV": 4.66, "percent_on_the_guest": 13}}, "-2": {"nearest_atoms_Å": {"O": [1.89, 1.89, 2.21, 2.22]}, "guest_off_its_site_Å": 0.02, "largest_move_of_a_host_atom_Å": 0.17, "the_cell's_moment_μB": 0, "highest_filled_orbital": {"percent_on_the_guest": 46}, "lowest_empty_orbital": {"eV": 5.1, "percent_on_the_guest": 0}}}}}, "structure": {"host": {"relaxed_in": "r²SCAN", "relaxed_by": "our DFT code", "cell": {"a": 4.844, "c": 7.703}, "sites": [["Te", "4a", 0.0299, 0.0299, 0], ["O", "8b", 0.1388, 0.2619, 0.1841]], "starting_structure": "a measured one from the Crystallography Open Database"}, "defect_in_r²SCAN": {"supercell_vectors_Å": [[-9.689, 0.0, 0.0], [0.0, -9.689, 0.0], [-4.844, -4.844, 7.703]], "the_16_nearest_atoms_from_the_guest_by_charge_Å": {"0": [["O", 0.23, 0.82, 1.52], ["O", 0.83, 0.23, -1.52], ["O", 0.71, -1.64, 0.44], ["O", -1.64, 0.71, -0.44], ["O", -1.16, -1.85, -2.47], ["O", -1.85, -1.16, 2.47], ["Te", 1.81, 2.09, 1.96], ["Te", 2.09, 1.81, -1.96], ["O", 1.21, 3.18, 0.53], ["O", 3.18, 1.21, -0.53], ["Te", 1.55, -2.71, 1.82], ["Te", -2.71, 1.55, -1.83], ["Te", -0.69, -0.62, 3.84], ["Te", -0.62, -0.69, -3.84], ["O", 2.96, -1.18, 2.42], ["O", -1.19, 2.96, -2.42]], "-2": [["O", 0.59, 1.11, 1.46], ["O", 1.1, 0.6, -1.46], ["O", 1.71, -1.35, 0.44], ["O", -1.36, 1.72, -0.44], ["O", -0.78, -1.53, -2.56], ["O", -1.54, -0.78, 2.55], ["O", -1.29, -3.26, -0.52], ["O", -3.27, -1.29, 0.52], ["Te", 2.3, 2.03, -1.9], ["Te", 2.02, 2.31, 1.9], ["Te", 2.16, -2.42, 1.88], ["Te", -2.42, 2.16, -1.89], ["O", 3.5, 1.56, -0.5], ["O", 1.55, 3.51, 0.5], ["O", 0.97, -1.88, 3.26], ["O", -1.88, 0.97, -3.26]]}}}, "notes": {"on all the methods": ["Charges from 0 to −2 were calculated, in a supercell of 48 atoms whose images lie 9.7 Å apart. There, at one mean-value k-point, away from Γ, VASP relaxed 24 defect structures with PBEsol, and then, with r²SCAN, the best at each charge that the defect held. A relaxation stops, often at its first step in the second functional, once it is predicted to gain under 4 meV more in the first or 8 meV in the second (16 after its first step), and that gain is counted. One that runs out of steps may have up to 50 meV left. The size correction (after Kumagai and Oba) uses a static permittivity of 19 to 24 by axis. Of the structures in PBEsol, 12 began from random distortions, at charges of 0, −1 and −2. Where PBEsol left other forms near the best there, the lowest few were relaxed in r²SCAN too. Last, two in PBEsol began from the best structure of a nearby charge. That stage found no clearly lower state that is counted.", "No run was made at a positive charge, since the search stops where PBEsol shows no level of the defect's own for more holes, so such a state isn't ruled out.", "Only the nearest neighbours are listed, so longer bonds may be left out.", "Every value leaves out spin–orbit coupling, which in r²SCAN narrows the host's gap by 0.09 eV (3%).", "The host was relaxed with its symmetry kept. On a coarser k-mesh that both codes took, VASP's gap with the supercell's PAW files differs from our DFT code's in HSE06 by +0.014 eV (+0.3%), and in DD-RSH-CAM by −0.061 eV (−1.2%). The conduction-band bottom is set by our DFT code's gap, so depths below it from VASP's cells would change by as much against VASP's own.", "DD-RSH-CAM's share of exact exchange comes from the electronic permittivity in r²SCAN, and wasn't made self-consistent. Fitted to the screening in the random-phase approximation on r²SCAN's bands, its inverse range is 1.34 Å⁻¹.", "The search can still miss a lower structure. In 91 settled defects of a random sample, twelve further random starting structures at each charge that they held lowered the least energy at some Fermi level by over 0.1 eV in 11, in r²SCAN's first supercell. The median of those falls was 0.4 eV (17% of the gap), and the largest 1.9 eV. Counting unstable charges too, 27 of 424 states fell by over 0.1 eV. This record's values include no such further random structures.", "To scale any error here, 0.1 eV is 2.4% of this crystal's gap in HSE06. The tests and other runs of ours that the methods' notes cite mostly used earlier builds of the programs."], "on r²SCAN": ["Aligned by the mean electrostatic potential, HSE06's valence-band top lies 0.56 eV below r²SCAN's, and its conduction-band bottom 0.20 eV above r²SCAN's, whose gap is 3.41 eV with the supercell's settings. Unless it is said below, a deep level stays put while those edges move, so its depth changes by that edge's shift.", "With r²SCAN, VASP also relaxed the states that are stable or nearly so in a larger supercell, of 96 atoms whose images lie 12.4 Å apart, and corrected them likewise. That changed their energies by −0.09 eV at 0, +0.06 eV at −1 and +0.18 eV at −2. The results include those changes, while the structures and the relaxation that follows a capture are the first cell's. Any other charge takes the change of the nearest one that was repeated. Counting from the valence-band top, the first cell alone gave (0/−2) at 2.47 eV. A still larger cell might move (0/−2) by up to as much again, either way.", "The level (0/−2) takes more than one electron at once (negative U), and there the charge −1 lies 0.16 eV higher.", "At a charge of −2, it has 4 O at 1.93 to 2.24 Å, where Te had 4 O at 1.88 to 2.13 Å. At a charge of 0, it has 4 O at 1.75 to 1.84 Å, where Te had 4 O at 1.88 to 2.13 Å, and lies 0.5 Å off the site.", "At a charge of −2 the defect can capture a hole from the valence-band top, which frees 2.45 eV. The atoms then move, by 3.6 amu^½ Å in mass-weighted distance, and give 1.10 eV to phonons, so the emission peaks at 1.34 eV. Of that relaxation, 0.26 eV is the correction for the cell's size, mostly for the ions' polarisation beyond it. The motion and its forces are only those within the cell. By the forces that set off that motion, the phonons' mean energy is 53 meV, and so the Huang–Rhys factor is 21. That makes the band 0.57 eV wide at half its height in the cold, and 0.65 eV at 300 K. The two states' parabolas cross 0.41 eV up, which is the classical barrier to capture without light. Any error in HSE06's gap passes into these energies. This capture is at the level (−1/−2), 2.45 eV above the valence-band top and 1.72 eV below the conduction-band bottom. That isn't among the levels above, since the state at a charge of −1 misses being stable by 0.16 eV where it comes nearest. In that state, with one unpaired electron and 47% of the atoms' spin on one Ge, it has 4 O at 1.81 to 2.03 Å, where Te had 4 O at 1.88 to 2.13 Å. Stiff modes rule the phonons' mean energy, so the Huang–Rhys factor is a lower bound. The hole is taken from its band's edge, though by this method it first traps itself in this crystal, by 0.35 eV, which would lower the zero-phonon line by as much. In our tests of an earlier version of this method in GaN, emission peaks were 0.15 to 0.9 eV too low, or 4 to 26% of its gap.", "O₂ is taken as no richer than at 1000 K and 1 bar, and all else is at 0 K. With the Fermi level less than 0.69 eV below the conduction-band bottom its energy is below zero, so it would form until it had pushed the Fermi level back.", "HSE06 often makes so wide a gap too narrow, by a few tenths of an eV or, in the widest, by over 2 eV, so levels may lie further from one edge or both than is given, and one just inside the true gap may be missed. The edges' error also passes into the formation energies of charged states, and of those with a shallow or localised carrier.", "The chemical potentials rest on energies at 0 K in r²SCAN, by our DFT code, of the elements, the host and any competing phases, each relaxed within its symmetry and searched for lower magnetic states in small cells. Those phases were picked from lists of known and predicted crystals by earlier calculations and learned potentials' estimates, so one may have been missed. Unmeasured cells that seem to be only the host with a little of the guest weren't counted.", "The formation energy depends only on the difference between the two chemical potentials, and other pairs may give the same."], "on HSE06": ["Our DFT code then relaxed the perfect cell and three of the defect's structures in HSE06, on the same lattice. The perfect cell's atoms moved by up to 0.02 Å, which gained 0.09 eV, and the defect's structures were given the same moves beforehand. The valence-band top and the gap of 4.20 eV are HSE06's by our DFT code for the crystal's own cell, whose atoms were relaxed likewise, but on a k-mesh and with its symmetry kept. That widened the gap by 0.03 eV.", "At each structure's end our DFT code searched for a lower electronic state, with the net spin free. The atoms were held in that search, so it can miss a state that is lower only once they have moved. For the states that count it found none more than 0.03 eV lower.", "With r²SCAN, VASP also relaxed the states that are stable or nearly so in a larger supercell, of 96 atoms whose images lie 12.4 Å apart, and corrected them likewise. That changed their energies by −0.09 eV at 0, +0.06 eV at −1 and +0.18 eV at −2. HSE06 wasn't run in that cell, and its energies at those charges are given the same changes. A still larger cell might move a level by up to as much again, either way. Any other charge takes the change of the nearest one that was repeated.", "As the Fermi level rises through the gap, the defect's charge goes from 0 to −2. (0/−2) lies 2.69 eV above the valence-band top and 1.50 eV below the conduction-band bottom. It takes more than one electron at once (negative U), and there the charge −1 lies 0.22 eV higher. No positive state was found to be stable in the gap.", "Counting from the valence-band top, the study from r²SCAN's energies, in HSE06's gap of 4.17 eV on r²SCAN's structure, has (0/−2) at 2.60 eV.", "At a charge of −2, it has 4 O at 1.91 to 2.24 Å, where Te had 4 O at 1.87 to 2.12 Å. At a charge of 0, it has 4 O at 1.72 to 1.81 Å, where Te had 4 O at 1.87 to 2.12 Å, and lies 0.5 Å off the site.", "The defect's own relaxation in HSE06 gained 0.04 eV at 0, 0.01 eV at −1 and 0.01 eV at −2.", "The following capture's numbers are only for information, and aren't settled, since one of its two states isn't counted as stable. At a charge of −2 the defect can capture a hole from the valence-band top, which frees 2.47 eV. Of that relaxation, 0.32 eV is the correction for the cell's size, mostly for the ions' polarisation beyond it. The motion and its forces are only those within the cell. By the forces that set off that motion, the phonons' mean energy is 56 meV, and so the Huang–Rhys factor is 24. That makes the band 0.64 eV wide at half its height in the cold, and 0.71 eV at 300 K. The two states' parabolas cross 0.26 eV up, which is the classical barrier to capture without light. Any error in HSE06's gap passes into these energies. This capture is at the level (−1/−2), 2.47 eV above the valence-band top and 1.73 eV below the conduction-band bottom. That isn't among the levels above, since the state at a charge of −1 misses being stable by 0.22 eV where it comes nearest. In that state, with one unpaired electron and 51% of the atoms' spin on one Ge, it has 4 O at 1.79 to 2.02 Å, where Te had 4 O at 1.87 to 2.12 Å, and lies 0.3 Å off the site.", "HSE06 often makes so wide a gap too narrow, by a few tenths of an eV or, in the widest, by over 2 eV, so levels may lie further from one edge or both than is given, and one just inside the true gap may be missed."], "on DD-RSH-CAM": ["Our DFT code then relaxed the perfect cell and three of the defect's structures in DD-RSH-CAM, on the same lattice. The perfect cell's atoms moved by up to 0.05 Å, which gained 0.74 eV, and the defect's structures were given the same moves beforehand. The valence-band top and the gap of 4.97 eV are DD-RSH-CAM's by our DFT code for the crystal's own cell, whose atoms were relaxed likewise, but on a k-mesh and with its symmetry kept. That widened the gap by 0.08 eV. DD-RSH-CAM's share of exact exchange falls from 100% at short range to 20% at long range, which is the inverse of the crystal's electronic permittivity, and is half way between at 0.4 Å.", "At each structure's end our DFT code searched for a lower electronic state, with the net spin free. The atoms were held in that search, so it can miss a state that is lower only once they have moved. For the states that count it found none more than 0.03 eV lower.", "With r²SCAN, VASP also relaxed the states that are stable or nearly so in a larger supercell, of 96 atoms whose images lie 12.4 Å apart, and corrected them likewise. That changed their energies by −0.09 eV at 0, +0.06 eV at −1 and +0.18 eV at −2. DD-RSH-CAM wasn't run in that cell, and its energies at those charges are given the same changes. A still larger cell might move a level by up to as much again, either way. Any other charge takes the change of the nearest one that was repeated.", "As the Fermi level rises through the gap, the defect's charge goes from 0 to −2. (0/−2) lies 3.25 eV above the valence-band top and 1.72 eV below the conduction-band bottom. It takes more than one electron at once (negative U), and there the charge −1 lies 0.25 eV higher. No positive state was found to be stable in the gap.", "Counting from the valence-band top, the study from r²SCAN's energies, in HSE06's gap of 4.2 eV, has (0/−2) at 2.60 eV. That puts (0/−2) 1.56 eV below HSE06's conduction-band bottom.", "At a charge of −2, it has 4 O at 1.89 to 2.22 Å, where Te had 4 O at 1.85 to 2.10 Å. At a charge of 0, it has 4 O at 1.71 to 1.77 Å, where Te had 4 O at 1.85 to 2.10 Å, and lies 0.5 Å off the site.", "The defect's own relaxation in DD-RSH-CAM gained 0.10 eV at 0, 0.03 eV at −1 and 0.03 eV at −2.", "The following capture's numbers are only for information, and aren't settled, since one of its two states isn't counted as stable. At a charge of −2 the defect can capture a hole from the valence-band top, which frees 3.00 eV. Of that relaxation, 0.32 eV is the correction for the cell's size, mostly for the ions' polarisation beyond it. The motion and its forces are only those within the cell. By the forces that set off that motion, the phonons' mean energy is 58 meV, and so the Huang–Rhys factor is 24. That makes the band 0.68 eV wide at half its height in the cold, and 0.75 eV at 300 K. The two states' parabolas cross 0.45 eV up, which is the classical barrier to capture without light. Any error in DD-RSH-CAM's gap passes into these energies. This capture is at the level (−1/−2), 3.00 eV above the valence-band top and 1.97 eV below the conduction-band bottom. That isn't among the levels above, since the state at a charge of −1 misses being stable by 0.25 eV where it comes nearest. In that state, with one unpaired electron and 53% of the atoms' spin on one Ge, it has 4 O at 1.77 to 2.00 Å, where Te had 4 O at 1.85 to 2.10 Å, and lies 0.3 Å off the site.", "In our tests on oxides of Zn, Cd or main-group metals, DD-RSH-CAM's gap was usually wider than the measured one, in nine of them by 0.7 eV on average. So this gap may be too wide, and levels may lie nearer one edge or both than is given."]}, "run_times": ["HSE06 single point, with a search for lower states, in our DFT code, 2 runs (48 atoms): 151 to 223 s each on 8 vCPUs (AMD EPYC, Intel Xeon).", "HSE06 relaxation, with a search for lower states, in our DFT code, 4 runs (48 atoms): 140 to 435 s each on 8 vCPUs (AMD EPYC, Intel Xeon).", "HSE06 band edges of the host in our DFT code (12 atoms): 13 s on 16 vCPUs (AMD EPYC).", "HSE06 relaxation of the host's own cell in our DFT code (12 atoms): 64 s on 8 vCPUs (Intel Xeon).", "HSE06 band edges of the host in our DFT code (12 atoms): 73 s on 8 vCPUs (Intel Xeon).", "DD-RSH-CAM single point, with a search for lower states, in our DFT code, 2 runs (48 atoms): 201 to 305 s each on 8 vCPUs (AMD EPYC, Intel Xeon).", "DD-RSH-CAM relaxation, with a search for lower states, in our DFT code, 4 runs (48 atoms): 189 to 761 s each on 8 vCPUs (AMD EPYC, Intel Xeon).", "DD-RSH-CAM band edges of the host in our DFT code (12 atoms): 32 s on 16 vCPUs (AMD EPYC).", "DD-RSH-CAM relaxation of the host's own cell in our DFT code (12 atoms): 380 s on 8 vCPUs (Intel Xeon).", "DD-RSH-CAM band edges of the host in our DFT code (12 atoms): 66 s on 8 vCPUs (AMD EPYC).", "HSE06 single point of a reference in our DFT code, 2 runs (2 to 3 atoms): 20 to 43 s each on 8 vCPUs (AMD EPYC).", "r²SCAN single point, with a search for lower states, in our DFT code, 3 runs (48 atoms): 40 to 84 s each on 8 vCPUs (Intel Xeon).", "r²SCAN single point of a reference in our DFT code, 2 runs (2 to 3 atoms): 4 to 10 s each on 8 vCPUs (AMD EPYC).", "G₀W₀ of the host in our DFT code (12 atoms): 9 s on 16 vCPUs (AMD EPYC).", "G₀W₀ of a doped supercell in our DFT code, 2 runs (48 atoms): 34 to 103 s each on 16 vCPUs (AMD EPYC)."]}